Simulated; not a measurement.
{"formula": "C20H18N4", "space_group": "P-1", "property": "spin–orbit splittings at the band edges", "method": {"name": "r²SCAN with spin–orbit coupling", "program": "dft", "known_error": "In our tests on 11 semiconductors with no atom heavier than tellurium, r²SCAN's split-off energies were typically 5% under the measured ones (in Carrier and Wei, arXiv:cond-mat/0403409), while its gaps are usually too narrow, and its spin splittings have had only one test against measurement (Sakano et al., arXiv:1205.3005)."}, "notes": ["The bands, and so the gap, were made self-consistent with spin–orbit coupling, with no atom moved.", "The crystal has an inversion, which with time reversal keeps every level twofold, so no band's spins are split.", "Coordinates of k are in the reciprocal axes of the conventional cell.", "The remaining notes are on the crystal's structure and ground state.", "In a crystal of molecules, the gap in r²SCAN+rVV10 was typically 35 to 45% narrower than by G₀W₀ in our tests."], "structure": {"cell": {"a": 5.779, "b": 8.082, "c": 8.648, "alpha": 95.09, "beta": 89.78, "gamma": 105.38}, "sites": [["C", "2i", -0.0059, 0.1906, 0.1258], ["C", "2i", 0.0517, 0.5296, 0.7878], ["C", "2i", 0.0374, 0.6423, 0.2993], ["C", "2i", 0.077, 0.3466, 0.2142], ["C", "2i", 0.1262, 0.2415, 0.6905], ["C", "2i", 0.2626, 0.5732, 0.878], ["C", "2i", 0.3316, 0.7339, 0.9623], ["C", "2i", 0.3636, 0.8401, 0.4313], ["C", "2i", 0.4078, 0.9871, 0.3496], ["C", "2i", 0.4599, 0.8553, 0.5815], ["H", "2i", 0.0624, 0.133, 0.6034], ["H", "2i", 0.0937, 0.0937, 0.123], ["H", "2i", 0.1404, 0.1899, 0.8018], ["H", "2i", 0.2399, 0.3742, 0.2842], ["H", "2i", 0.3068, 0.3135, 0.6616], ["H", "2i", 0.3728, 0.4843, 0.8838], ["H", "2i", 0.3426, 0.9754, 0.2305], ["H", "2i", 0.427, 0.7412, 0.644], ["H", "2i", 0.4951, 0.7709, 0.0335], ["N", "2i", 0.2067, 0.8509, 0.9627], ["N", "2i", 0.2478, 0.6769, 0.3614]], "relaxed_in": "r²SCAN+rVV10", "starting_structure": "a measured one from the Crystallography Open Database"}, "values": {"r²SCAN_gap_without_the_coupling_eV": 2.02, "r²SCAN_gap_with_the_coupling_eV": 2.02, "valence_top_at": "zone-boundary point k = (0.5, 0, 0)", "conduction_bottom_at": "zone-boundary point k = (0.5, −0.5, 0.5)", "valence_spin_splitting_meV": 0, "valence_spin_splitting_coefficient_α_eV_Å": 0, "conduction_spin_splitting_meV": 0, "conduction_spin_splitting_coefficient_α_eV_Å": 0}, "ground_state": {"method": "r²SCAN+rVV10", "program": "dft", "energy_above_hull_meV_per_atom": 205, "magnetic_order": "none"}, "notes_on_the_results": {"notes": ["Without the coupling, neither edge is a threefold level that lies clear of the other bands, so no split-off energy is given."]}, "run_times": {"this_property": ["r²SCAN single point, 2 runs (42 atoms): 5 s (24 k-points) and 10 s (112 k-points) on 16 vCPUs (AMD EPYC).", "r²SCAN single point with band energies, 3 runs (42 atoms, 24 k-points): from 6 s (bands at 15 k-points) to 9 s (bands at 114 k-points) on 16 vCPUs (AMD EPYC), summing to 22 s.", "r²SCAN+SOC single point with band energies (42 atoms, 24 k-points, with a search for the band edges over many further k-points): 11 s on 16 vCPUs (AMD EPYC).", "Together these used 13 vCPU-minutes."]}}